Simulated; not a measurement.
{"formula": "Ag3AmF7", "space_group": "Cm", "property": "refractive index and optical absorption", "method": {"name": "r²SCAN by independent particles, moved to HSE06's gap, without excitons, local fields, phonons or spin–orbit coupling", "program": "dft", "known_error": "We have no test on magnets, and in our tests on 54 other crystals with direct gaps over 1.2 eV, it missed the refractive index measured below the gap by 3% on average."}, "notes": ["Spin–orbit coupling, which is left out, splits a partly filled f shell, and may change the gap and this spectrum markedly.", "The onsets share the error of HSE06's gap. We have no test on such magnets, and in our tests on four magnetic dioxides of actinides HSE06 missed the measured gap by 0.3 eV on average.", "Coordinates of k are in the reciprocal axes of the conventional cell.", "The remaining notes are on the crystal's structure and ground state.", "Nearly all the compounds of Am from which the hull is built are copies of like elements' compounds, so a missing competing phase is likelier than usual.", "A partly filled 5f shell has several states in r²SCAN, and a calculation can end in one that is up to 0.1 eV per atom above the lowest, with another gap and another ranking of the magnetic orders. In our tests against measurement, r²SCAN bound trivalent americium too weakly, by about 0.8 eV for each Am atom, and tetravalent by 0.4. So it can make americium divalent where it really isn't.", "The ground state's moments on americium are the spins alone, without the orbital moments that spin–orbit coupling brings. In trivalent americium, the usual kind, the orbital moment cancels the spin, so americium may really have no moment.", "r²SCAN puts the filled 5f levels of americium too high and the empty ones too low, so the real gap may be much wider than r²SCAN's, as it was by 1.5 to 2 eV in our tests of three dioxides.", "r²SCAN can choose the wrong magnetic order, or give one to a crystal that really has none."], "caution": "Some of these results are doubtful; see the notes after them.", "structure": {"cell": {"a": 8.243, "b": 7.765, "c": 6.885, "beta": 126.35}, "sites": [["Ag", "2a", 0, 0, 0], ["Ag", "4b", 0.0199, 0.2346, 0.515], ["Am", "2a", 0.5269, 0, 0.9907], ["F", "2a", 0.2171, 0, 0.8924], ["F", "2a", 0.6322, 0, 0.746], ["F", "2a", 0.8758, 0, 0.238], ["F", "4b", 0.1145, 0.2958, 0.2509], ["F", "4b", 0.3946, 0.2237, 0.7513]], "relaxed_in": "r²SCAN", "starting_structure": "a guess, made by putting other elements into another crystal's structure, with its cell estimated from like compounds, by learned potentials and a fit to DFT's volumes"}, "values": {"refractive_index_at_long_wavelengths": 1.89, "electronic_permittivity": 3.59, "refractive_index_at_589_nm": 2.13, "refractive_index_at_589_nm_by_polarisation": {"along b": 2.07, "at 56° from a": 2.04, "at 19° from c": 2.32}, "birefringence_at_long_wavelengths": 0.223, "birefringence_at_589_nm": 0.282, "abbe_number": null, "onset_of_direct_absorption_at_1_per_μm_eV": 1.66, "onset_above_band_gap_eV": 0.01, "onset_of_direct_absorption_at_10_per_μm_eV": 1.76, "direct_absorption_at_589_nm_per_μm": 18, "efficiency_of_an_ideal_solar_cell_0.5_μm_thick_by_direct_absorption_percent": 28.6}, "ground_state": {"method": "r²SCAN", "program": "dft", "energy_above_hull_meV_per_atom": 20, "magnetic_order": "ferromagnetic", "kind_of_order_is_decided_in_this_method": false}, "notes_on_the_results": {"notes": ["Every transition is moved up by 1.33 eV, which makes the least direct gap 1.65 eV, as in HSE06. That is also its band gap.", "The transition across r²SCAN's least direct gap, at a point near k = (0, 0.53, 0), is forbidden or nearly so: its Kane energy 2|p|²/m is under 0.01 eV. No transition at that point up to 3.0 eV higher has a mean Kane energy of 1 eV.", "The polarisations' onsets lie close together: their spread, from where one reaches 1 per μm to where all do, is 0.04 eV.", "Up to 9 eV, the mean ε₂, smoothed by 0.1 eV, has peaks of 3.1 at 2.1 eV and 0.78 at 5.3 eV.", "Light of 589 nm lies above the direct gap, so the index there is the real part of a complex one, which we haven't tested and which can change fast with the wavelength. The mean index doesn't rise from 656 nm to 486, where it is 2.08 and 1.61, so it has no Abbe number.", "Sunlight (AM1.5G) offers 24.2 mA/cm² above the band gap of 1.65 eV, of which a film 500 nm thick on a mirror, with no reflection at its front, absorbs 23.1. With only the radiative loss of a perfect absorber with that gap, a film's efficiency would be 28.6%. That is as uncertain as the absorption near the edge.", "The shift exceeds the gap that it corrects, so the strength of the absorption near the edge is uncertain. Where that absorption is strong, the index is uncertain too, even at long wavelengths. In a magnet one shift for all transitions is crude, and those within an ion's own shell, which colour many such crystals, are missing. With Am, spin–orbit coupling could lower the edge by anything from almost nothing to about 1.2 eV, and no value from this spectrum is corrected for that. If p, d or f levels of Am form a band edge, spin–orbit coupling mixes them, which can brighten a weak or forbidden transition, though not one that parity forbids. r²SCAN misplaces the f levels of Am, so the transitions from or to them are unreliable.", "The remaining notes are on the crystal's structure and ground state.", "The magnetic order is undecided, since the lowest states are too close to rank with confidence."]}, "run_times": {"this_property": ["HSE06 single point with band energies, 2 runs (11 atoms, 45 k-points, bands at 8 k-points, spin-polarised): 3.9 to 6.1 min each on 16 vCPUs (Intel Xeon).", "PBEsol+U single point, 2 runs (11 atoms, 16 k-points, spin-polarised): 17 to 19 s each on 4 vCPUs (Intel Xeon).", "PBEsol+U search for the lowest filling of the orbitals (11 atoms, 16 k-points, spin-polarised, light settings): 44 s on 4 vCPUs (Intel Xeon).", "r²SCAN single point with independent-particle optics, 2 runs (11 atoms, 240 k-points, spin-polarised): 34 s (1 k-point for the optics, 26 empty bands) and 7.6 min (49 empty bands, k·p interpolation between the k-points) on 16 vCPUs.", "Together these used 4.9 vCPU-hours."]}}